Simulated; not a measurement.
{"formula": "MnTiO4", "space_group": "P2/c", "property": "band gap", "method": {"name": "HSE06, without phonons or spin–orbit coupling", "program": "dft", "known_error": "In our tests on 44 magnetic insulators of 3d metals, HSE06 missed the measured gap, mostly an edge of absorption, by 0.7 eV on average, and was usually too wide."}, "notes": ["Whether the gap is direct is judged in the zone of the magnetic cell, which is twice as large as the crystal's primitive cell and folds its bands.", "Excitations within a partly filled d shell can absorb light far below this gap.", "The remaining notes are on the crystal's structure and ground state.", "r²SCAN+U can choose the wrong magnetic order, or give one to a crystal that really has none."], "values": {"band_gap_eV": 2.97, "gap_type": "indirect", "least_direct_gap_eV": 3.09, "sizes_of_the_largest_moments_within_atomic_spheres_μB": {"Mn": 2.61}}, "structure": {"cell": {"a": 4.419, "b": 5.4, "c": 4.886, "beta": 91.41}, "sites": [["Mn", "2e", 0, 0.1435, 0.25], ["Ti", "2f", 0.5, 0.6567, 0.25], ["O", "4g", 0.2254, 0.1125, 0.9263], ["O", "4g", 0.2655, 0.3798, 0.4143]], "relaxed_in": "r²SCAN+U (U = 1.7 eV on Mn and 1.4 eV on Ti)", "starting_structure": "a calculated one from the Alexandria database"}, "ground_state": {"method": "r²SCAN+U", "program": "dft", "energy_above_hull_meV_per_atom": 28, "band_gap_eV": 1.94, "magnetic_order": "antiferromagnetic"}, "notes_on_the_results": {"notes": ["The remaining notes are on the crystal's structure and ground state.", "Another structure of this formula, one from Alexandria in space group P2_1/c, lies 9 meV per atom below the crystal."]}, "run_times": {"this_property": ["HSE06 single point with band energies (24 atoms, 36 k-points, bands at 12 k-points, spin-polarised): 63 s on 16 vCPUs (AMD EPYC)."]}}